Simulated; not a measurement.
{"formula": "CaAu5In", "space_group": "I-4m2", "property": "optical response and colour of a metal", "method": {"name": "r²SCAN", "program": "dft", "known_error": "In our tests on 21 metals, its reflectance near 633 nm missed the measured one by 4 percentage points in the median, but by 19 to 28 in copper, TiN and AuAl₂, and in an earlier test by 38 in VN."}, "notes": ["The spectrum is that of independent particles, without local fields or spin–orbit coupling. The free electrons' damping isn't calculated, but taken as 0.1 eV. The transitions between bands are smeared by 0.1 eV, and their lifetimes, which would smooth peaks and dips, are left out.", "A reflectance is a flat surface's at normal incidence, and the colour is that of its mirror reflection in daylight. They and ε are means over polarisations. The film is free-standing and has that mean ε, and the sunlight is AM1.5G. The sphere is far smaller than the wavelength, and a value for a range is a mean over photon energy.", "r²SCAN puts the filled d bands of Au too high, so any transitions from them begin too low, in a true metal by some tenths of an eV.", "The lowest plasmon is taken as the first energy at which ε₁ rises through zero with an ε₂ under 2, or under 5 if that zero is sharp."], "structure": {"cell": {"a": 7.181, "c": 5.445}, "sites": [["Ca", "2a", 0, 0, 0], ["Au", "2c", 0, 0.5, 0.25], ["Au", "8g", 0.3044, 0.3044, 0], ["In", "2d", 0, 0.5, 0.75]], "relaxed_in": "r²SCAN", "starting_structure": "a calculated one, made by putting other elements into a structure from the Materials Project or the Crystallography Open Database and relaxing it with the learned potential PET-OMat"}, "values": {"unscreened_plasma_energy_of_free_electrons_eV": 4.91, "least_unscreened_plasma_energy_over_polarisations_eV": 4.62, "polarisation_of_plasmon_and_onset": "none, as they are those of the mean ε", "lowest_plasmon_eV": null, "interband_onset_eV": null, "reflectance_percent": {"450 nm": 57, "550 nm": 69, "633 nm": 68, "650 nm": 67}, "permittivity_at_633_nm": {"ε1": -11, "ε2": 22}, "interband_ε2": {"0.5 eV": 56, "0.75 eV": 59, "1 eV": 42, "1.25 eV": 30, "1.5 eV": 26, "2 eV": 21, "3 eV": 7.5, "5 eV": 4.7}, "plasmonic_quality_−ε1/ε2_at_633_nm": 0.51, "colour_CIELAB": {"L*": 86, "a*": -2, "b*": 9, "C*": 10}, "sunlight_absorbed_by_an_opaque_piece_percent": 31, "daylight_through_a_10_nm_film_percent": 28, "width_of_hyperbolic_range_eV": 0.0, "absorption_of_a_small_sphere_in_water_um2_per_um3": {"400 to 700 nm": 23, "700 to 1350 nm": 4.0}, "mean_interband_ε2_from_800_to_2500_nm": 43}, "ground_state": {"method": "r²SCAN", "program": "dft", "energy_above_hull_meV_per_atom": 0, "magnetic_order": "none"}, "notes_on_the_results": {"notes": ["The free electrons' plasma energy is 4.91 eV (5.1 across c and 4.6 along c). The mean ε₁ first rises through zero at 6.38 eV, but with an ε₂ of 3.7 that is too damped to count as a plasmon. With such a loss a zero counts only if its width is under a fifth of its energy, and this one's width is 4.22 eV. The mean ε has no plasmon up to 22 eV.", "The mean ε₂ of the transitions between bands is already over 1 at 0.3 eV, the lowest energy that is looked at, so no onset is given.", "At 633 nm, depending on the polarisation, it reflects 70% across c and 66% along c, a contrast of 4 points.", "The absorption of a small sphere of it in water has no strong, clear peak between 0.5 and 5 eV, but rises to 103 μm² per μm³ by 5 eV. The sphere's plasmon needs ε₁ near −3.5 and a small ε₂.", "From 7.28 eV to 8 eV, the highest that is looked at, ε₁ is negative for one polarisation and positive for another, and that is the widest of several such stretches. But to count as hyperbolic it has to be larger in size than ε₂ in both, and no such range is 0.05 eV wide. Within that stretch it comes nearest at 7.60 eV, where ε is 0.23 + 2.9i across c and −0.23 + 3.1i along c."]}, "run_times": {"this_property": ["r²SCAN single point with independent-particle optics (7 atoms, 8×8×8 k-mesh, 106 bands, k·p interpolation between the k-points): 82 s on 4 vCPUs (AMD EPYC)."]}}